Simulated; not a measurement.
{"formula": "YMnNi4", "space_group": "F-43m", "property": "relaxed structure and formation energy", "method": {"name": "r²SCAN", "program": "dft", "known_error": "On magnetic metals in our tests, it missed measured formation enthalpies by 0.08 eV per atom and volumes by 2% on average."}, "notes": ["A learned potential took the relaxation's first steps, and DFT finished it. No distortion of lower symmetry was looked for, except any that an order of spins or orbitals brings, so the crystal may be unstable against one.", "The hull is built from a list of measured and predicted phases of these elements, in the same method. Most of those were relaxed by a learned potential and then loosely by DFT, which in a few left the potential's cell as it was.", "In our tests the cohesive energies of 22 transition metals missed by 0.4 eV per atom on average, and a compound carries its elements' errors in proportion.", "The states at the Fermi level are averaged over about 0.1 eV.", "A real form can lie above another if it is made at high pressure or temperature. DFT can also misrank two forms, as r²SCAN puts rutile above anatase, and hcp Co above bcc.", "r²SCAN can give a metal moments that are too large, or that the real one lacks, and can choose the wrong order."], "values": {"formation_energy_eV_per_atom": -0.315, "energy_above_hull_meV_per_atom": 15, "cohesive_energy_eV_per_atom": 4.64, "band_gap_eV": 0.0, "states_at_fermi_level_per_eV_per_atom": 0.82, "unenhanced_sommerfeld_coefficient_mJ_per_K2_per_mol_of_atoms": 1.93, "density_g_per_cm3": 7.7, "volume_Å3_per_atom": 13.61, "magnetic_order": "ferromagnetic", "kind_of_order_is_decided_in_this_method": true, "net_moment_μB_per_formula_unit": 5.61, "dimensions_of_bonding": 3, "is_polar": false, "nearest_neighbours_Å": {"Ni–Ni": 2.41, "Mn–Ni": 2.85, "Y–Ni": 2.86}, "neighbours": {"Y": "12 Ni at 2.86 Å and 4 Mn at 2.98 Å", "Mn": "12 Ni at 2.85 Å and 4 Y at 2.98 Å", "Ni": "6 Ni (3 at 2.41 and 3 at 2.46 Å), 3 Mn at 2.85 Å and 3 Y at 2.86 Å [icosahedron]"}, "lowest_mixture_of_other_formulas": [{"formula": "YNi3", "space_group": "R-3m", "share_of_atoms": 0.667, "formation_energy_eV_per_atom": -0.349, "structure_is_from": "the Materials Project"}, {"formula": "MnNi", "space_group": "Pm-3m", "share_of_atoms": 0.333, "formation_energy_eV_per_atom": -0.292, "structure_is_from": "the Materials Project"}], "energy_above_that_mixture_meV_per_atom": 15}, "structure": {"cell": {"a": 6.887}, "sites": [["Y", "4a", 0, 0, 0], ["Mn", "4c", 0.25, 0.25, 0.25], ["Ni", "16e", 0.6238, 0.6238, 0.6238]], "relaxed_in": "r²SCAN", "before_relaxation": {"source": "a calculated one from the Materials Project", "space_group": "F-43m", "cell": {"a": 6.945}, "sites": [["Y", "4a", 0, 0, 0], ["Mn", "4c", 0.25, 0.25, 0.25], ["Ni", "16e", 0.6242, 0.6242, 0.6242]]}}, "notes_on_the_results": {"notes": ["The formation energy is relative to hcp Y (ferromagnetic in r²SCAN, unlike the real metal; the moments lower it by about 40 meV per atom), antiferromagnetic δ-Mn (lower in r²SCAN than its usual form) and ferromagnetic fcc Ni.", "Another structure of this formula, one built by analogy with a form of LaNi₄Pt, in space group Cmmm, lies 9 meV per atom below the crystal. That structure has a formation energy of −0.324 eV per atom and 13.9 Å³ per atom, and is listed with 6 atoms in its primitive cell. On its own mesh of k-points, that structure's gap is zero in r²SCAN (a full calculation may find another magnetic order).", "The relaxed crystal is itself among the listed phases, one from the Materials Project, and the Materials Project or the COD lists a sample in its space group."]}, "run_times": {"relaxation_and_ground_state": ["r²SCAN single point, 6 runs (spin-polarised): from 12 s (6 atoms, 5×5×5 k-mesh) to 68 s (6 atoms, 10×10×10 k-mesh) on 4 vCPUs, summing to 3.9 min.", "r²SCAN single point, 4 runs (spin-polarised): from 39 s (24 atoms, 128 k-points, light settings) to 2.6 min (24 atoms, 338 k-points) on 16 vCPUs, summing to 5.6 min.", "r²SCAN relaxation (6 atoms, 8×8×8 k-mesh, spin-polarised, 4 steps): 1.8 min on 4 vCPUs (Intel Xeon).", "r²SCAN relaxation, 2 runs (spin-polarised): 74 s (12 atoms, 256 k-points, 4 steps) and 2.4 min (24 atoms, 128 k-points, 5 steps) on 16 vCPUs (AMD EPYC).", "r²SCAN single point with band energies (6 atoms, 10×10×10 k-mesh, bands at 108 k-points, spin-polarised): 49 s on 4 vCPUs (AMD EPYC).", "Together these used 2.9 vCPU-hours."]}}